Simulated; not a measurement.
{"material": "amorphous SiO₂/largely crystalline HfO₂ with an oxide layer of 75% Pr and 25% Sr", "family": "dipole layers between amorphous silica and largely crystalline hafnia", "design": {"dopant": "Sr", "codopant": "Pr", "share": 75}, "added_cations_1e14_per_cm2": {"Pr": 5.44, "Sr": 1.81}, "method": "Learned potentials made this structure. NEP89 quenched the two films, and PET-MAD relaxed them, and then, with every mass set to 25 u, melted the middle of the stack at 5000 K, held it at 3200 K for 4.5 ps, cooled it to 1400 K in 9 ps and then to 100 K, and relaxed it. r²SCAN in our DFT code at 500 eV (PAW, Γ point, dipole correction) then relaxed it for up to 12 steps, towards 0.12 eV/Å. Atoms tagged 0 stayed where the potentials put them, and those tagged 2 moved as one body. The undoped stacks' and crystalline oxides' values were calculated beforehand in our DFT code, with the same PAW files. A threshold shift is the vacuum step of a blank, which is the same stack with a layer of HfO₂, less this stack's. The learned potential is poor for open 4f shells, so it melted La in place of Pr, and only the DFT relaxation tells the two apart. There Pr is trivalent, with its 4f electrons held in the core, so their levels are left out of the gap.", "check_against_measurements": "This method missed its check: for six elements, differences between mean shifts were 0.32 V off, where 0.25 was allowed and predicting no change gives 0.44. That supports a large change's direction, and not its size. The other quantities are unchecked. No measured shift was compared for Pr. Measured with Sr alone, in other stacks: the most negative of five caps of unknown dose (Kirsch et al., Applied Physics Letters, 2008), whose shifts were 0.25 to 0.6 V in size (Sivasubramani et al., VLSI Symposium 2007).", "limits": "There is no silicon channel, gate metal or fixed charge, and the layer was put at the interface by hand. The potentials have no explicit long-range electrostatics. PET-MAD's energies favour large dipoles more than r²SCAN's do, so it probably exaggerates differences between layers. The slab's free faces can set its gap. The melt's height is fixed by an assumed volume for each oxide, which the added thickness mostly repeats.", "note": "This is one small glass. Its step scatters from glass to glass by 0.6 to 1.2 V, depending on the layer, so only the mean of many is a prediction. A state's shares are as our DFT code divides it among the atoms, and another division would give other shares.", "caution": "Some of these results are doubtful; see the notes after them.", "zero_of_the_shifts": "The blank only adds HfO₂ to HfO₂, which should shift nothing, yet its vacuum step lies 0.26 ± 0.05 V from that of the stack with no layer, for an unknown cause. So the zero of these shifts is unsure by about that much, and those from the blank were mostly more negative than the measured ones.", "threshold_shift_of_all_cells_V": {"mean": -0.801, "standard_error": 0.067, "cells": 128, "mean_from_the_stack_with_no_layer": -0.536}, "r2SCAN": {"vacuum_step_hafnia_less_silica_eV": -0.261, "slab_gap_eV": 3.522, "highest_filled_state_shares": {"O": 0.93, "Si": 0.0, "Hf": 0.02, "Pr": 0.04, "Sr": 0.01}, "lowest_empty_state_shares": {"O": 0.6, "Si": 0.17, "Hf": 0.0, "Pr": 0.23, "Sr": 0.0}, "threshold_shift_V": -0.766, "largest_force_left_eV_per_angstrom": 0.111, "dopants": {"Pr": {"effective_coordination_number": 5.13, "oxygen_bond_angstrom": 2.392, "share_of_its_oxygens_on_Si": 0.35, "share_of_its_oxygens_on_Hf": 0.52}, "Sr": {"effective_coordination_number": 6.23, "oxygen_bond_angstrom": 2.606, "share_of_its_oxygens_on_Si": 0.23, "share_of_its_oxygens_on_Hf": 0.69}}, "Si_O_Si_bridges": 45, "oxygens_on_one_Si": 6, "O_O_bonds": 0}, "structure_from_the_learned_potentials": {"cell_angstrom": [10.5, 10.5, 29.0], "elements": "O Si O Si O O O O O O Si O Si O O O O Si O Si O O O Si O O Si O O O O Si Si Si O O Si O Si O O O O O O O Si Si Si O Si O Si Si O Si O O O O Si O Si Si O O O O O O Si O O Hf O O O O O O O Hf O O Hf O O Hf Hf Hf Hf O O O O O Hf O O O O O Hf O Hf Hf Hf O Hf O Hf Hf O O O Hf O Hf Hf O O O O Hf O O O O O O Hf O O Hf O O Hf O O Hf Hf O O O Pr O O Sr O O Pr O O O O O O Pr Pr O Pr Pr Sr", "tags": "1000110001011011010110111001100111110001110011100010011110000100000001001121121222111222111222112121122121211221121121122122122221122211211222111111111111111111111", "positions_angstrom": [[1.485, 3.836, 9.457], [8.499, 0.38, 6.272], [6.005, 5.307, 7.865], [9.253, 5.872, 6.807], [6.954, 1.88, 12.052], [6.412, 3.473, 10.13], [2.183, 1.842, 8.053], [8.112, 10.235, 7.716], [0.698, 2.908, 6.133], [6.204, 8.994, 9.181], [9.8, 2.844, 6.98], [9.325, 5.278, 10.285], [1.131, 2.228, 9.183], [5.594, 0.103, 7.246], [3.045, 4.507, 11.571], [2.512, 2.351, 12.806], [1.512, 9.627, 7.722], [6.244, 8.257, 10.609], [10.091, 1.973, 8.316], [8.916, 6.772, 9.724], [4.185, 4.192, 9.236], [7.318, 10.379, 5.26], [6.605, 0.984, 9.589], [2.826, 4.626, 9.948], [6.742, 9.047, 11.87], [7.854, 5.862, 5.975], [1.434, 7.113, 5.958], [3.037, 10.342, 12.39], [2.841, 8.715, 9.646], [1.994, 0.681, 5.693], [9.397, 4.352, 7.346], [0.189, 7.692, 11.987], [2.919, 1.227, 11.651], [1.98, 3.891, 12.682], [10.141, 8.76, 13.028], [4.718, 7.489, 11.021], [5.011, 2.874, 6.057], [5.503, 6.865, 5.757], [4.252, 7.87, 5.765], [7.33, 6.963, 10.317], [1.862, 7.618, 11.843], [1.678, 1.429, 10.506], [9.069, 6.907, 8.071], [4.816, 9.271, 5.049], [9.952, 7.784, 10.489], [2.703, 6.226, 9.814], [7.496, 2.948, 13.188], [2.5, 8.381, 8.113], [2.096, 2.129, 6.449], [8.59, 2.023, 6.25], [3.048, 7.535, 10.71], [5.71, 4.23, 5.476], [5.738, 3.947, 8.741], [9.716, 4.854, 11.822], [8.334, 4.198, 12.422], [6.01, 1.925, 10.743], [0.456, 3.849, 12.028], [1.685, 7.072, 7.578], [0.053, 6.23, 5.839], [9.991, 10.393, 5.966], [1.025, 9.971, 6.192], [6.186, 3.741, 13.738], [6.66, 10.376, 8.428], [6.28, 5.552, 6.264], [3.852, 8.416, 7.232], [5.303, 1.534, 5.175], [3.381, 3.003, 6.023], [5.571, 2.79, 7.602], [1.128, 8.597, 5.363], [2.11, 4.616, 14.071], [5.718, 0.02, 5.623], [2.946, 6.941, 5.272], [1.186, 10.492, 20.215], [8.24, 9.165, 17.433], [6.452, 9.228, 22.131], [4.674, 2.506, 20.004], [1.392, 7.811, 19.52], [6.449, 3.981, 22.132], [9.602, 2.818, 18.602], [8.202, 3.655, 23.943], [8.202, 8.906, 23.944], [4.7, 5.096, 22.426], [6.587, 6.848, 13.804], [6.622, 8.054, 18.023], [10.066, 1.225, 19.789], [9.95, 9.229, 22.128], [1.208, 1.213, 23.891], [8.2, 10.344, 22.418], [1.19, 4.0, 18.6], [2.961, 1.296, 19.728], [8.223, 4.312, 18.4], [9.954, 1.255, 21.937], [4.702, 1.213, 23.89], [2.948, 3.982, 22.133], [4.729, 10.499, 20.235], [4.571, 8.589, 16.282], [4.702, 10.343, 22.419], [8.077, 10.424, 15.894], [1.199, 3.653, 23.951], [4.536, 1.122, 15.416], [8.212, 7.882, 20.075], [6.451, 6.505, 21.941], [2.95, 7.759, 23.522], [10.051, 5.44, 18.368], [2.95, 2.506, 23.518], [4.694, 4.015, 18.622], [9.951, 2.509, 23.519], [2.984, 2.722, 18.194], [1.106, 9.27, 18.097], [1.196, 8.906, 23.945], [1.201, 5.094, 22.425], [9.931, 6.855, 19.804], [4.543, 7.794, 19.472], [2.953, 1.259, 21.93], [8.196, 0.48, 20.247], [2.955, 6.553, 19.874], [4.697, 3.653, 23.946], [6.508, 6.867, 19.827], [4.825, 9.268, 18.06], [9.954, 3.978, 22.132], [8.194, 1.216, 23.888], [1.206, 5.353, 20.332], [1.207, 6.466, 23.894], [1.2, 10.345, 22.417], [8.201, 5.336, 20.245], [2.955, 6.509, 21.938], [2.949, 9.234, 22.136], [9.95, 6.505, 21.941], [8.203, 6.465, 23.896], [10.021, 0.118, 18.032], [6.327, 1.246, 19.804], [6.449, 1.256, 21.932], [4.702, 8.903, 23.944], [6.452, 7.757, 23.523], [6.335, 0.168, 18.037], [6.358, 5.45, 18.4], [9.951, 7.761, 23.52], [4.689, 5.341, 20.332], [4.993, 3.896, 16.629], [6.449, 2.508, 23.516], [8.203, 5.095, 22.423], [4.701, 6.462, 23.9], [1.637, 1.03, 15.536], [1.236, 2.481, 19.968], [2.94, 9.882, 14.86], [0.914, 3.825, 16.66], [2.982, 10.279, 18.236], [10.455, 6.366, 16.107], [8.11, 4.712, 16.484], [9.853, 8.065, 18.066], [7.969, 9.006, 13.879], [6.756, 2.831, 18.555], [10.126, 6.234, 12.587], [8.277, 7.791, 15.91], [4.417, 1.724, 10.999], [2.945, 5.263, 18.346], [8.271, 2.178, 14.323], [2.914, 2.951, 15.653], [6.376, 6.287, 16.126], [1.473, 8.496, 16.373], [5.985, 5.522, 12.309], [6.412, 1.93, 16.078], [9.994, 1.807, 16.061]]}, "structure_after_r2SCAN": {"cell_angstrom": [10.5, 10.5, 29.0], "elements": "O Si O Si O O O O O O Si O Si O O O O Si O Si O O O Si O O Si O O O O Si Si Si O O Si O Si O O O O O O O Si Si Si O Si O Si Si O Si O O O O Si O Si Si O O O O O O Si O O Hf O O O O O O O Hf O O Hf O O Hf Hf Hf Hf O O O O O Hf O O O O O Hf O Hf Hf Hf O Hf O Hf Hf O O O Hf O Hf Hf O O O O Hf O O O O O O Hf O O Hf O O Hf O O Hf Hf O O O Pr O O Sr O O Pr O O O O O O Pr Pr O Pr Pr Sr", "tags": "1000110001011011010110111001100111110001110011100010011110000100000001001121121222111222111222112121122121211221121121122122122221122211211222111111111111111111111", "positions_angstrom": [[1.486, 3.828, 9.414], [8.499, 0.38, 6.272], [6.005, 5.307, 7.865], [9.253, 5.872, 6.807], [6.847, 1.879, 12.046], [6.421, 3.453, 10.108], [2.183, 1.842, 8.053], [8.112, 10.235, 7.716], [0.698, 2.908, 6.133], [6.208, 8.972, 9.133], [9.8, 2.844, 6.98], [9.3, 5.216, 10.244], [1.113, 2.218, 9.168], [5.594, 0.103, 7.246], [3.037, 4.445, 11.545], [2.532, 2.241, 12.725], [1.512, 9.627, 7.722], [6.267, 8.262, 10.577], [10.091, 1.973, 8.316], [8.95, 6.735, 9.718], [4.199, 4.205, 9.24], [7.318, 10.379, 5.26], [6.636, 0.985, 9.573], [2.817, 4.61, 9.932], [6.734, 9.142, 11.774], [7.854, 5.862, 5.975], [1.434, 7.113, 5.958], [3.049, 10.198, 12.178], [2.84, 8.691, 9.643], [1.994, 0.681, 5.693], [9.397, 4.352, 7.346], [0.27, 7.593, 11.955], [2.905, 1.125, 11.548], [1.972, 3.782, 12.635], [10.235, 8.677, 12.956], [4.758, 7.452, 10.967], [5.011, 2.874, 6.057], [5.503, 6.865, 5.757], [4.252, 7.87, 5.765], [7.377, 6.972, 10.302], [1.945, 7.521, 11.868], [1.627, 1.385, 10.465], [9.069, 6.907, 8.071], [4.816, 9.271, 5.049], [10.053, 7.686, 10.449], [2.721, 6.208, 9.797], [7.465, 2.911, 13.176], [2.5, 8.381, 8.113], [2.096, 2.129, 6.449], [8.59, 2.023, 6.25], [3.091, 7.512, 10.695], [5.71, 4.23, 5.476], [5.738, 3.947, 8.741], [9.729, 4.756, 11.764], [8.377, 4.083, 12.372], [5.973, 1.89, 10.715], [0.47, 3.742, 11.938], [1.685, 7.072, 7.578], [0.053, 6.23, 5.839], [9.991, 10.393, 5.966], [1.025, 9.971, 6.192], [6.213, 3.821, 13.671], [6.66, 10.376, 8.428], [6.28, 5.552, 6.264], [3.852, 8.416, 7.232], [5.303, 1.534, 5.175], [3.381, 3.003, 6.023], [5.571, 2.79, 7.602], [1.128, 8.597, 5.363], [2.068, 4.453, 14.045], [5.718, 0.02, 5.623], [2.946, 6.941, 5.272], [1.296, 9.934, 19.83], [8.364, 8.611, 17.135], [6.563, 8.678, 21.747], [4.78, 1.948, 19.625], [1.532, 7.256, 19.123], [6.56, 3.431, 21.749], [9.686, 2.281, 18.267], [8.313, 3.105, 23.56], [8.313, 8.356, 23.56], [4.811, 4.545, 22.042], [6.626, 6.722, 13.494], [6.721, 7.511, 17.658], [10.167, 0.668, 19.412], [10.062, 8.679, 21.744], [1.319, 0.663, 23.507], [8.311, 9.794, 22.034], [1.287, 3.442, 18.266], [3.067, 0.732, 19.348], [8.338, 3.808, 18.018], [10.065, 0.704, 21.553], [4.813, 0.663, 23.506], [3.059, 3.432, 21.749], [4.838, 9.945, 19.866], [4.682, 8.038, 15.91], [4.813, 9.793, 22.035], [8.163, 9.985, 15.633], [1.31, 3.103, 23.567], [4.592, 0.621, 15.039], [8.327, 7.342, 19.658], [6.562, 5.955, 21.557], [3.061, 7.209, 23.139], [10.179, 4.897, 18.015], [3.061, 1.956, 23.134], [4.802, 3.474, 18.266], [10.062, 1.958, 23.135], [3.083, 2.166, 17.83], [1.225, 8.725, 17.712], [1.308, 8.356, 23.561], [1.312, 4.543, 22.042], [10.065, 6.318, 19.429], [4.646, 7.229, 19.097], [3.064, 0.709, 21.547], [8.3, -0.096, 19.858], [3.069, 5.998, 19.5], [4.808, 3.103, 23.563], [6.617, 6.317, 19.449], [4.922, 8.698, 17.691], [10.065, 3.428, 21.748], [8.305, 0.666, 23.504], [1.32, 4.801, 19.961], [1.318, 5.915, 23.511], [1.311, 9.795, 22.034], [8.302, 4.803, 19.861], [3.066, 5.959, 21.555], [3.06, 8.683, 21.752], [10.062, 5.955, 21.557], [8.314, 5.915, 23.512], [10.139, -0.425, 17.66], [6.431, 0.697, 19.439], [6.56, 0.705, 21.548], [4.813, 8.352, 23.56], [6.563, 7.207, 23.139], [6.389, -0.362, 17.672], [6.457, 4.91, 18.017], [10.062, 7.211, 23.136], [4.803, 4.785, 19.955], [5.09, 3.347, 16.292], [6.56, 1.958, 23.132], [8.314, 4.545, 22.04], [4.812, 5.912, 23.516], [1.716, 0.547, 15.248], [1.341, 1.914, 19.605], [3.041, 9.425, 14.562], [0.981, 3.266, 16.337], [3.098, 9.729, 17.853], [10.654, 5.761, 15.703], [8.278, 4.301, 16.13], [9.992, 7.523, 17.707], [8.028, 8.68, 13.705], [6.879, 2.291, 18.197], [10.19, 6.125, 12.534], [8.396, 7.319, 15.601], [4.375, 1.689, 10.879], [3.046, 4.707, 17.973], [8.194, 2.009, 14.24], [3.002, 2.46, 15.372], [6.515, 5.786, 15.735], [1.602, 7.989, 15.982], [5.949, 5.379, 12.026], [6.47, 1.369, 15.865], [10.082, 1.292, 15.74]]}, "notes_on_the_results": {"known_limit": "Where our DFT code holds a lanthanide's 4f shell in the core, it uses pslibrary's PAW files with an added f projector. That projector was set by agreement with VASP, so a repeat in VASP isn't wholly independent. "}, "run_times": ["melt and quench of 2 cells with the learned potential PET-MAD, 64 runs (163 atoms): 2,326 to 5,967 s each on 4 vCPUs (AMD EPYC, Intel Xeon).", "r²SCAN relaxation in our DFT code, 128 runs (163 atoms): 181 to 1,067 s each on 16 vCPUs (AMD EPYC, Intel Xeon).", "HSE06 single point in our DFT code, 4 runs (163 atoms): 485 to 1,467 s each on 16 vCPUs (AMD EPYC, Intel Xeon)."]}